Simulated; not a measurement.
{"formula": "EuMg3SiN4", "space_group": "I4_1/a", "property": "orbital make-up of the electronic states", "method": {"name": "r²SCAN, with Löwdin's projections of the states", "program": "our DFT code", "known_error": "In our tests on 61 crystals, our DFT code and VASP agreed within 0.05 eV on a centre and 1 point on a share nine times in ten, but another choice of orbitals often changes a share by 10 to 60% of itself, and typically moves a centre by 0.1 eV, or by 0.3 for an early metal's d and 0.7 for a metal's p."}, "notes": ["Our DFT code projects the states on free atoms' orbitals, made orthogonal by Löwdin's method, and our own script averages over energy, so counts and shares are approximate.", "A shell's centre is the mean energy of the middle 80% of its filled states, over all its element's atoms, and its marks are the means around their 10% and 90% points. Its count includes its share of the bonds, so a formally empty shell has one too.", "What a shell has below the lowest energy that is counted, as in the 2s bands of N, O and F, is left out, so its count can be short.", "Energies are from the valence-band top, and states are counted down to −12 eV. A shell may have gaps between its marks, so its centre is a mean and needn't be a level. Weight in a distant band can pull a mark far out, and the centre too.", "The shares of the highest filled and the lowest empty state are means over any states that are degenerate with them. Those within 0.3 eV can differ, since a flatter band nearby can outweigh that state.", "The rest of the states lies in shells that aren't named, such as most elements' outer s, or in no orbital, as between the atoms. At the lowest empty state it is so large that the named shells are a poor description. Most metals' empty p shells aren't projected on, so their neighbours' counts and shares take in part of that weight.", "The d shell of Eu is wide enough to take in part of the neighbours' states, so its weight in the filled states can be too high.", "These states are calculated without spin–orbit coupling, which would split Eu 4f.", "The remaining notes are on the crystal's structure and ground state.", "r²SCAN can make the volume of a compound of divalent Eu 5% too small.", "r²SCAN puts europium's filled 4f states too high, so the real gap may be much wider than r²SCAN's.", "r²SCAN can choose the wrong magnetic order, or give one to a crystal that really has none."], "structure": {"origin_choice": 2, "cell": {"a": 11.492, "c": 13.536}, "sites": [["Eu", "16f", 0.2291, 0.0126, 0.4116], ["Mg", "16f", -0.003, 0.1146, 0.3209], ["Mg", "16f", 0.0185, 0.089, 0.0603], ["Mg", "16f", 0.0277, 0.0949, 0.5616], ["Si", "16f", 0.0382, 0.0711, 0.8045], ["N", "16f", 0.0399, 0.4006, 0.9151], ["N", "16f", 0.053, 0.4257, 0.6994], ["N", "16f", 0.0828, 0.4238, 0.1853], ["N", "16f", 0.0954, 0.4163, 0.4511]], "relaxed_in": "r²SCAN", "starting_structure": "a measured one from the Crystallography Open Database"}, "values": {"filled_shells": {"Eu 5d": {"electrons_per_atom": 1.1, "centre_eV": -4.77, "lower_mark_eV": -7.1, "upper_mark_eV": -2.5}, "Eu 4f": {"electrons_per_atom": 6.9, "centre_eV": -0.2, "lower_mark_eV": -0.3, "upper_mark_eV": -0.1}, "Si 3p": {"electrons_per_atom": 1.1, "centre_eV": -6.26, "lower_mark_eV": -7.0, "upper_mark_eV": -4.8}, "N 2p": {"electrons_per_atom": 4.7, "centre_eV": -4.57, "lower_mark_eV": -7.1, "upper_mark_eV": -3.0}}, "shares_within_0.3_eV_of_the_valence_band_top_percent": {"Eu 4f": 97, "N 2p": 1, "Eu 5d": 1, "the rest": 1}, "shares_within_0.3_eV_of_the_conduction_band_bottom_percent": {"Eu 5d": 68, "N 2p": 9, "Eu 4f": 6, "Si 3p": 2, "the rest": 16}, "shares_of_the_highest_filled_state_percent": {"Eu 4f": 93, "N 2p": 5, "Eu 5d": 2, "the rest": 1}, "shares_of_the_lowest_empty_state_percent": {"Eu 5d": 12, "Eu 4f": 12, "N 2p": 3, "Si 3p": 1, "the rest": 71}, "other_spins_edge_below_the_valence_band_top_eV": 2.61, "other_spins_edge_above_the_conduction_band_bottom_eV": 0.24, "top_and_bottom_have_opposite_spins": false}, "ground_state": {"method": "r²SCAN", "program": "our DFT code", "energy_above_hull_meV_per_atom": 0, "magnetic_order": "ferromagnetic"}, "run_times": {"this_property": ["Our DFT code, r²SCAN single point with density of states (72 atoms, 4×4×4 k-mesh, 7×7×7 k-mesh for the density of states, spin-polarised): 11 min on 16 vCPUs (AMD EPYC)."]}}